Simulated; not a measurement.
{"formula": "YNi2B2C", "space_group": "I4/mmm", "property": "the elastic constants, and the bulk, shear and Young's moduli", "method": {"name": "small strains, starting from the crystal as relaxed in r²SCAN", "program": "VASP 6.6.1", "run_in": "r²SCAN", "as_run": ["VASP strained the relaxed crystal, in r²SCAN."], "in_general": "The cell is strained slightly along each independent direction, its atoms are relaxed, and the elastic constants are read from the stresses, in the ground state's own method and magnetic order. The moduli are Hill's means for a dense polycrystal at 0 K. They say how a perfect crystal gives at first, and nothing of when it yields or breaks. Our DFT code, VASP or ABINIT gives the forces and stresses, and our own scripts fit the constants to them. Outside our DFT code they also relax the atoms, and they correct VASP's stress for its cutoff."}, "notes": ["VASP strained the relaxed crystal, in r²SCAN."], "structure": {"cell": {"a": 3.515, "c": 10.424}, "sites": [["Y", "2a", 0, 0, 0], ["Ni", "4d", 0, 0.5, 0.25], ["B", "4e", 0, 0, 0.357], ["C", "2b", 0, 0, 0.5]], "relaxed_in": "r²SCAN", "starting_structure": "a calculated one from the Materials Project"}, "values": {"bulk_modulus_in_GPa": 195, "shear_modulus_in_GPa": 82, "Young's_modulus_in_GPa": 216}, "notes_on_the_results": {"notes": ["Elastic constants in GPa (atoms relaxed under strains of about 2%, x along a and y in the plane of a and b): C₁₁ = 300, C₁₂ = 148, C₁₃ = 143, C₃₃ = 285, C₄₄ = 67.7, C₆₆ = 140.", "A polycrystal, by Hill's mean: bulk modulus 195 GPa, shear modulus 82.1 GPa, Young's modulus 216 GPa, Poisson's ratio 0.32."]}, "run_times": {"this_calculation": ["The learned potential PET-OMat, finite-difference Hessian to precondition DFT's relaxation, 4 runs (6 atoms): 14 to 16 s each on 4 vCPUs (AMD EPYC), summing to 60 s.", "VASP, r²SCAN relaxation in a fixed cell for the elastic constants, 4 runs (6 atoms, 19×19×19 k-mesh): from 21 min (3 steps) to 94 min (4 steps) on 32 vCPUs (AMD EPYC), summing to 3.8 h.", "Together these used 122 vCPU-hours."]}}